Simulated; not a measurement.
{"material": "P2₁/c La₂SiO₅(100) on I4/mmm WSi₂(001)", "what": "A dielectric film's permittivity, and the inverse capacitance of its ideal interface, calculated in r²SCAN+rVV10", "check_against_measurements": "The interface capacitance from this method failed its check against measurements, so it is only an ideal, abrupt interface's and shouldn't be taken for a real device's. On six measured capacitors it did worse than guessing, being about 60 m²/F too low for two of amorphous Al₂O₃, for which sapphire stood in, and from 7 too low to 9 too high for the others. The permittivities were far better than guessing, but also missed the bars that were set beforehand: the static one through a few crystals with soft modes, and the electronic one narrowly.", "cell": {"method": "Both lattices are from r²SCAN+rVV10 in VASP, and the electrode is strained to fit the film. This is the pair's smallest fit, whose faces needn't be those that would grow. The learned potential PET-MAD, with D3's dispersion, relaxed 32 placings and chose the endings and how the two lie. r²SCAN+rVV10 in our DFT code then relaxed the stack to 0.01 eV/Å, within any symmetry that it nearly had, and with the electrode's last 3 Å held where that potential left it. The DFT runs have no spin. It wasn't searched for unstable modes, and nothing tests whether the two would react.", "film": {"bulk_lattice_lengths_A": [9.279, 7.502, 7.012], "atoms": 96, "thickness_between_outer_atoms_A": 24.7, "plane_at_the_interface_before_relaxing": "4 O and 2 La"}, "electrode": {"bulk_lattice_lengths_A": [3.204, 3.204, 7.795], "atoms": 45, "thickness_between_outer_atoms_A": 10.5, "plane_at_the_interface_before_relaxing": "5 Si", "strain_in_the_plane": "+4.7% and −2.1%"}, "shortest_distance_across": "1.74 Å, from the electrode's Si to the film's O"}, "definitions": "The permittivity is along the film's normal. For a film of thickness t, 1/C per area is t/(ε ε₀) plus this one interface's inverse capacitance, and a capacitor's other interface adds its own. t counts from where the film would begin if all its atoms had the density of its middle, and each Å by which that plane is moved into the film adds 11.29/ε m²/F. A negative value only means that the film acts thinner than t. The added oxide thickness is the same quantity in Å of SiO₂. The electrode's imperfect screening is included. A small part of that, the Fermi level's rise within its bands, was worked out from its levels outside the program. Here t counts from 0.89 Å above the electrode's highest atom. Our DFT code's own output counts t from the input's dielectric_boundary, midway between the two sides, and lacks that small part, so it prints another value.", "with_relaxed_ions": {"method": "r²SCAN+rVV10, on 4×4 k-points with 0.15 eV of Gaussian smearing. A charged sheet over the film draws in 3×10¹² electrons per cm², and the values come from a straight line through the potential's change in the film. The ions relax in its field, at 0 K, with the film free along its normal and in shear but clamped in its plane. Constant forces cancel those that the first relaxation left.", "program": "Our DFT code (PAW, 500 eV)", "known_error": "The permittivity was a median of 4% from measurements at room temperature, on 39 crystals, but four of the five measured above 30 came out 18 to 110% too high. The inverse capacitance failed its check, and in trials on about 40 stacks a thicker film, a tighter relaxation or an electrode's finer k-mesh moved it by up to 0.8 m²/F, but for one that then fell into another structure.", "warnings": ["Some of these results are doubtful; see the notes after them."], "errors_from_the_lines_bend_and_any_leak_alone": {"permittivity": 0.6, "inverse_capacitance_m2_per_F": 0.5}, "static_permittivity": 13.4, "inverse_interface_capacitance_m2_per_F": 0.3, "added_oxide_thickness_A": 0.1, "notes_on_the_results": {"warnings": ["The gate stack's results may be inaccurate because the permittivity varies by 4.8% near the middle of the film. Use a thicker film of one material."]}}, "with_frozen_ions": {"method": "r²SCAN+rVV10, on 4×4 k-points with 0.15 eV of Gaussian smearing. A charged sheet over the film draws in 3×10¹² electrons per cm², and the values come from a straight line through the potential's change in the film. The ions are frozen.", "program": "Our DFT code (PAW, 500 eV)", "known_error": "The permittivity was 5% too high on average, against 36 measured crystals. This inverse capacitance wasn't compared with measurements. A k-mesh twice as fine moved it by up to 0.3 m²/F on ten electrodes. VASP repeated it within 0.5 on five of the six stacks that had a value in both codes.", "errors_from_the_lines_bend_and_any_leak_alone": {"permittivity": 0.008, "inverse_capacitance_m2_per_F": 0.09}, "electronic_permittivity": 3.68, "inverse_interface_capacitance_m2_per_F": -0.6, "added_oxide_thickness_A": -0.2}, "bulk_crystal": {"method": "The dielectric response of the film's bulk crystal in r²SCAN+rVV10, along the film's normal, at 0 K and in a fixed cell", "program": "our DFT code", "known_error": "Against measurements, the electronic value was 5% too high on average (41 crystals). The static one was a median of 5% off (43), but up to 60% too high where a mode is soft, and over three times too high in rutile.", "pressure_at_this_lattice_GPa": 0.1, "static_permittivity": 13.4, "electronic_permittivity": 3.68}, "structure": {"about": "As relaxed above. The first 96 atoms are the film's.", "cell_in_the_plane_A": [[7.012, 0.0], [0.0, 7.502]], "symbols": "O O La La O O Si Si O O O O O O La La La La O O O O O O Si Si O O La La O O O O La La O O Si Si O O O O O O La La La La O O O O O O Si Si O O La La O O O O La La O O Si Si O O O O O O La La La La O O O O O O Si Si O O La La O O Si W Si Si W Si Si W Si Si W Si Si W Si Si W Si Si W Si Si W Si Si W Si Si W Si Si W Si Si W Si Si W Si Si W Si Si W Si", "positions_A": "3.15 1.85 42.65; 6.66 1.47 42.65; 3.05 4.20 42.63; 6.56 6.61 42.63; 5.36 3.97 42.69; 1.85 6.84 42.69; 2.96 0.37 42.05; 6.47 2.95 42.05; 0.78 3.96 42.01; 4.28 6.85 42.01; 2.71 0.61 40.40; 6.22 2.70 40.41; 3.09 4.42 40.38; 6.60 6.39 40.38; 0.76 4.47 39.52; 4.26 6.34 39.52; 3.99 2.53 39.25; 0.49 0.78 39.25; 1.72 2.61 38.38; 5.23 0.70 38.38; 1.98 6.26 38.31; 5.49 4.55 38.31; 4.09 2.99 36.80; 0.59 0.31 36.80; 1.80 6.69 36.75; 5.30 4.12 36.75; 6.57 3.25 36.17; 3.06 0.06 36.18; 1.89 2.38 35.94; 5.39 0.93 35.94; 1.56 5.43 35.77; 5.07 5.37 35.77; 0.23 1.63 34.15; 3.74 1.66 34.15; 6.92 4.68 33.99; 3.41 6.12 34.00; 2.25 3.80 33.77; 5.75 7.00 33.77; 0.00 0.37 33.19; 3.51 2.93 33.20; 4.72 4.05 33.15; 1.22 6.75 33.14; 6.82 0.77 31.62; 3.31 2.53 31.62; 0.07 4.47 31.56; 3.57 6.32 31.56; 4.82 4.45 30.67; 1.31 6.34 30.67; 1.02 2.59 30.45; 4.52 0.70 30.46; 5.77 2.57 29.57; 2.26 0.72 29.56; 6.02 6.28 29.52; 2.52 4.51 29.51; 1.12 3.01 27.97; 4.62 0.29 27.98; 5.83 6.68 27.95; 2.34 4.11 27.93; 3.60 3.24 27.36; 0.09 0.04 27.38; 5.93 2.36 27.14; 2.42 0.92 27.13; 5.61 5.41 26.99; 2.12 5.40 26.99; 4.27 1.62 25.33; 0.76 1.62 25.34; 3.97 4.67 25.19; 0.45 6.11 25.21; 6.30 3.79 25.01; 2.78 6.98 24.92; 4.06 0.35 24.37; 0.54 2.91 24.41; 1.77 4.01 24.39; 5.27 6.73 24.35; 3.89 0.74 22.78; 0.33 2.54 22.83; 4.18 4.44 22.78; 0.58 6.29 22.78; 1.86 4.44 21.93; 5.37 6.32 21.85; 5.08 2.58 21.61; 1.57 0.66 21.69; 2.72 2.58 20.80; 6.35 0.73 20.86; 3.08 6.10 20.68; 6.76 4.56 20.51; 5.14 3.13 19.21; 1.58 0.12 19.26; 2.94 6.71 19.16; 6.31 4.24 18.98; 0.43 3.48 18.02; 4.10 0.32 19.00; 2.90 2.45 18.42; 6.34 0.74 18.43; 2.96 5.43 18.10; 5.94 5.66 18.24; 1.84 0.67 6.00; 2.54 2.92 7.25; 1.83 0.67 8.51; 2.54 2.92 9.81; 1.85 0.66 11.11; 2.53 2.94 12.40; 1.88 0.66 13.72; 2.56 3.02 15.00; 1.77 0.65 16.19; 3.24 5.17 6.00; 3.94 7.42 7.25; 3.24 5.17 8.51; 3.94 7.42 9.80; 3.24 5.17 11.11; 3.94 7.40 12.41; 3.21 5.20 13.72; 3.98 7.36 15.09; 3.07 5.28 16.37; 6.04 6.67 6.00; 6.74 1.42 7.25; 6.04 6.67 8.51; 6.75 1.42 9.81; 6.03 6.67 11.11; 6.76 1.41 12.38; 6.03 6.70 13.74; 6.81 1.48 14.87; 5.94 6.06 16.48; 0.43 3.67 6.00; 1.13 5.92 7.25; 0.43 3.67 8.51; 1.13 5.92 9.81; 0.43 3.68 11.08; 1.11 5.92 12.40; 0.41 3.66 13.67; 1.07 5.93 14.97; 0.46 3.69 16.23; 4.64 2.17 6.00; 5.34 4.42 7.25; 4.64 2.17 8.51; 5.34 4.42 9.80; 4.63 2.15 11.11; 5.34 4.42 12.38; 4.62 2.10 13.70; 5.26 4.32 14.95; 4.76 2.08 16.17"}, "run_times": ["structure search with the learned potential PET-MAD and D3 (141 atoms): 234 s on 16 vCPUs (Intel Xeon).", "r²SCAN+rVV10 relaxation of the stack in our DFT code (141 atoms): 1,264 s on 16 vCPUs (AMD EPYC).", "r²SCAN+rVV10 gating of the stack with frozen ions in our DFT code (141 atoms): 553 s on 32 vCPUs (AMD EPYC).", "r²SCAN+rVV10 gating of the stack with relaxed ions in our DFT code (141 atoms): 2,497 s on 60 vCPUs (Intel Xeon).", "r²SCAN+rVV10 dielectric response of the bulk crystal in our DFT code (32 atoms): 319 s on 16 vCPUs (AMD EPYC)."]}